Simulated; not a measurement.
{"formula": "Rb4BeH6", "space_group": "Cm", "property": "Bader charges", "method": {"name": "r²SCAN, with Bader's analysis of the density", "program": "our DFT code", "known_error": "In our tests on over 100 crystals, our DFT code's and VASP's mean charges of an element differed by 0.01 e in the median, and by about 0.3 e at most, in perchlorates, where our DFT code's match a calculation with all the electrons."}, "notes": ["A Bader charge is not an oxidation state: in a salt it's usually smaller, and in an alloy it also counts how the atoms share the space.", "Our own script averages the atoms' charges, and gives any maximum of the density on a bond between two like atoms of a non-metal or metalloid to those atoms.", "The remaining notes are on the crystal's structure and ground state.", "The gap in r²SCAN is typically 20 to 30% too narrow, by our tests."], "structure": {"cell": {"a": 11.538, "b": 5.712, "c": 8.224, "beta": 118.99}, "sites": [["Rb", "2a", 0, 0, 0], ["Rb", "2a", 0.2129, 0, 0.7249], ["Rb", "2a", 0.4358, 0, 0.4993], ["Rb", "2a", 0.7425, 0, 0.1546], ["Be", "2a", 0.7426, 0, 0.5306], ["H", "2a", 0.2698, 0, 0.1002], ["H", "2a", 0.4916, 0, 0.8755], ["H", "2a", 0.7355, 0, 0.7041], ["H", "2a", 0.882, 0, 0.5674], ["H", "4b", 0.1759, 0.2919, 0.4214]], "relaxed_in": "r²SCAN", "starting_structure": "a calculated one from the Alexandria database"}, "values": {"mean_charges_e": {"Rb": 0.8, "Be": 1.61, "H": -0.8}, "mean_basin_volumes_Å3": {"Rb": 30.5, "Be": 2.3, "H": 18.1}}, "ground_state": {"method": "r²SCAN", "program": "our DFT code", "energy_above_hull_meV_per_atom": 60, "magnetic_order": "none"}, "notes_on_the_results": {"notes": ["The remaining notes are on the crystal's structure and ground state.", "The crystal's relaxation began in space group Cc with 22 atoms in the primitive cell, and ended within 0.03 Å of the higher symmetry of space group Cm."]}, "run_times": {"this_property": ["Our DFT code, r²SCAN single point with Bader charges (11 atoms, 192 k-points): 29 s on 4 vCPUs (Intel Xeon)."]}}